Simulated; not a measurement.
{"formula": "Ra3TiNb2O9", "space_group": "C2/m", "property": "magnetic ground state among collinear orders", "method": {"name": "r²SCAN+U (U = 1.4 eV on Ti)", "program": "dft", "known_error": "On oxides and halides with a U in our tests, it told rightly whether a magnet has a net moment or is an antiferromagnet in 158 of 184, missed measured ordered moments by 0.3 μB on average, and gave an order to 10 of 11 that really have none."}, "notes": ["The moments are spins alone, and a site's is that within a sphere whose radius is about 0.4 of its atom's shortest bond.", "The values with spin–orbit coupling rest on a further run, with no atom moved and the spins started along c. All the others leave it out.", "Nearly all the compounds of Ra from which the hull is built are copies of like elements' compounds, so a missing competing phase is likelier than usual.", "A U can give moments to a compound with one d electron that really has none, as it does the metal SrVO₃, and VO₂, whose ions really pair.", "With a U, an order of the d orbitals can distort a crystal far more than it really does."], "caution": "Some of these results are doubtful; see the notes after them.", "structure": {"cell": {"a": 10.133, "b": 5.851, "c": 7.154, "beta": 90.45}, "sites": [["Ra", "2a", 0, 0, 0], ["Ra", "4i", 0.3316, 0, 0.6659], ["Ti", "2c", 0, 0, 0.5], ["Nb", "4i", 0.3337, 0, 0.1733], ["O", "2b", 0, 0.5, 0], ["O", "4e", 0.25, 0.25, 0], ["O", "4i", 0.1718, 0, 0.3276], ["O", "8j", 0.0833, 0.255, 0.6692]], "relaxed_in": "r²SCAN+U (U = 1.4 eV on Ti)", "starting_structure": "a guess, made by putting other elements into another crystal's structure, with its cell estimated from like compounds, by learned potentials and a fit to DFT's volumes"}, "values": {"magnetic_order": "antiferromagnetic", "kind_of_order_is_decided_in_this_method": false, "net_moment_μB_per_formula_unit": 0.0, "site_moments_μB": {"Ti": [0.73, -0.73], "Nb": [0.04, -0.04]}, "with_spin_orbit": {"sizes_of_spin_moments_μB": {"Ti": 0.72}}, "without_it_on_the_same_k_points": {"sizes_of_spin_moments_μB": {"Ti": 0.72}}, "list_of_orders": [{"order": "the ground state's order (spins opposed in 2/3 of the Ti–Ti pairs at 5.82 Å and none at 7.13 Å)", "energy_meV_per_magnetic_atom": -20}, {"order": "spins opposed in none of the Ti–Ti pairs at 5.82 Å and all at 7.13 Å (0.3 μB on Ti)", "energy_meV_per_magnetic_atom": -16.8}, {"order": "spins opposed in 2/3 of the Ti–Ti pairs at 5.82 Å and all at 7.13 Å (0.3 μB on Ti)", "energy_meV_per_magnetic_atom": -11.8}, {"order": "no moments", "energy_meV_per_magnetic_atom": 0}]}, "ground_state": {"method": "r²SCAN+U", "program": "dft", "energy_above_hull_meV_per_atom": 0}, "notes_on_the_results": {"notes": ["By their coarse meshes of k-points, the list's energies can be several meV off.", "The crystal's structure is within 0.1 Å of space group P-3m1.", "The crystal's relaxation began in space group P-3m1 with 15 atoms in the primitive cell, and didn't keep that symmetry.", "The magnetic order is undecided, since a last start reached a state below the one that is given, and no other orders were tried there. Spins are opposed in 2/3 of the Ti–Ti pairs at 5.85 Å and in none at 7.15 Å. The spins form alternating (100) layers, 5.1 Å apart.", "This is the lowest state, but for one that is told of below, found from nine collinear starts. The list's distances and energies, per Ti, are from rougher runs with fewer k-points, on the structure relaxed from parallel spins. With the two compared states relaxed and with the full k-points, this state lies 117 meV per Ti below the state without moments.", "This order ends lower than in the list, after a relaxation that shifts atoms by up to 0.07 Å.", "Relaxed from the opposed order's symmetrised structure and larger moments, the crystal reaches a state with parallel spins that lies 28 meV per Ti below the state that is given. So it would distort, and the values are the undistorted crystal's.", "The electrons with a U may settle in several states, and this is the lowest that a search found in this cell. The orbitals with a U have less symmetry than the starting structure, and the atoms were free to follow.", "The ground state's Fermi level lies about 1.1 eV above a gap of about 2.3 eV, with 4 electrons between them for every 30 atoms.", "The crystal comes out as a metal with its U, which suits insulators: a U favours moments, and an order of charges or orbitals that would open a gap can be missed."]}}